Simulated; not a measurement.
{"formula": "LaMgB3O7", "space_group": "Cmme", "property": "band gap", "method": {"name": "HSE06, without phonons or spin–orbit coupling, but for the values that name the coupling", "program": "dft"}, "notes": ["Coordinates of k are in the reciprocal axes of the conventional cell."], "structure": {"cell": {"a": 8.055, "b": 11.858, "c": 4.594}, "sites": [["La", "4e", 0.25, 0.25, 0], ["Mg", "4c", 0, 0, 0], ["B", "4b", 0.25, 0, 0.5], ["B", "8m", 0, 0.135, 0.4589], ["O", "4g", 0, 0.25, 0.3239], ["O", "8m", 0, 0.1385, 0.7629], ["O", "16o", 0.1476, 0.0755, 0.3158]], "relaxed_in": "r²SCAN", "starting_structure": "a guess, made by putting other elements into another crystal's structure, and relaxing or resizing it with learned potentials"}, "values": {"band_gap_eV": 6.1, "gap_type": "direct", "valence_top_at": "Γ", "conduction_bottom_at": "Γ", "least_direct_gap_eV": 6.1, "band_gap_with_spin_orbit_eV": 6.09}, "ground_state": {"method": "r²SCAN", "program": "dft", "energy_above_hull_meV_per_atom": 1, "band_gap_eV": 4.93, "magnetic_order": "none"}, "notes_on_the_results": {"notes": ["The conduction bands are as low at the zone-boundary point k = (0, 1, 0), to within 0.01 eV.", "The gap with spin–orbit coupling is HSE06's, less the 0.01 eV that the coupling takes from the gap in r²SCAN on this structure."], "on_the_method": {"known_error": "In our tests on 19 crystals other than halides to which it gave over 6 eV, HSE06 missed the measured gap, mostly an edge of absorption, by 0.65 eV on average, and was usually too narrow."}}, "run_times": {"this_property": ["HSE06 single point with band energies (24 atoms, 36 k-points, bands at 6 k-points): 24 s on 16 vCPUs (AMD EPYC).", "r²SCAN+SOC single point with band energies (24 atoms, 54 k-points, with a search for the band edges over many further k-points): 15 s on 16 vCPUs (AMD EPYC).", "Together these used 10 vCPU-minutes.", "Of these, the runs added for a study of the band edges with spin–orbit coupling (methods run: r²SCAN+SOC) used 4.0 vCPU-minutes.", "A calculation may also rest on runs that weren't added for it."]}}